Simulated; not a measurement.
{"formula": "Mn2Ru", "space_group": "Cmcm", "property": "orbital make-up of the electronic states", "method": {"name": "r²SCAN, with Löwdin's projections of the states", "program": "our DFT code", "known_error": "In our tests on 61 crystals, our DFT code and VASP agreed within 0.05 eV on a centre and 1 point on a share nine times in ten, but another choice of orbitals often changes a share by 10 to 60% of itself, and typically moves a centre by 0.1 eV, or by 0.3 for an early metal's d and 0.7 for a metal's p."}, "notes": ["Our DFT code projects the states on free atoms' orbitals, made orthogonal by Löwdin's method, and our own script averages over energy, so counts and shares are approximate.", "A shell's centre is the mean energy of the middle 80% of its filled states, over all its element's atoms, and its marks are the means around their 10% and 90% points. Its count includes its share of the bonds, so a formally empty shell has one too.", "Energies are from the Fermi level, and states are counted down to −12 eV. A shell may have gaps between its marks, so its centre is a mean and needn't be a level. Weight in a distant band can pull a mark far out, and the centre too.", "Densities of states are of both spins, and are converged to about 5%, except beside narrow peaks and in dips. Those at the Fermi level are averaged over about 0.1 eV, so beside a steep edge they take in its tail.", "The rest of the states lies in shells that aren't named, such as most elements' outer s, or in no orbital, as between the atoms. Most metals' empty p shells aren't projected on, so their neighbours' counts and shares take in part of that weight.", "The remaining notes are on the crystal's structure and ground state.", "r²SCAN can give a metal moments that are too large, or that the real one lacks, and can choose the wrong order.", "r²SCAN's large moments on Mn made several metals' volumes over 5% too large in our tests."], "caution": "The crystal's structure or ground state is in some doubt; see the notes after the results.", "structure": {"cell": {"a": 3.272, "b": 12.032, "c": 4.19}, "sites": [["Mn", "4c", 0, 0.0791, 0.25], ["Mn", "4c", 0, 0.7466, 0.25], ["Ru", "4c", 0, 0.409, 0.25]], "relaxed_in": "r²SCAN", "starting_structure": "a calculated one from the Alexandria database"}, "values": {"filled_shells": {"Mn 3d": {"electrons_per_atom": 5.6, "centre_eV": -2.97, "lower_mark_eV": -4.7, "upper_mark_eV": -1.1}, "Ru 4d": {"electrons_per_atom": 7.6, "centre_eV": -2.55, "lower_mark_eV": -4.7, "upper_mark_eV": -0.8}}, "states_at_the_fermi_level_per_eV_per_atom": 0.37, "mean_states_per_eV_per_atom_in_ranges_from_the_fermi_level": {"−1.5 to 0 eV": 0.97, "−0.3 to 0 eV": 0.4, "0 to 0.3 eV": 0.49, "0 to 1.5 eV": 0.75}, "shares_at_the_fermi_level_percent": {"Mn 3d": 40, "Ru 4d": 38, "the rest": 22}, "states_at_the_fermi_level_per_eV_per_atom_of_its_element": {"Mn 3d": 0.22, "Ru 4d": 0.42}}, "ground_state": {"method": "r²SCAN", "program": "our DFT code", "energy_above_hull_meV_per_atom": 15, "magnetic_order": "ferrimagnetic"}, "notes_on_the_results": {"notes": ["Within 1.5 eV of the Fermi level the density of states, per eV and atom and averaged over about 0.1 eV, is highest (1.54) at the lower end of that range. Within 1.5 eV of the Fermi level it is lowest (0.34) at −0.05 eV.", "The remaining notes are on the crystal's structure and ground state.", "The crystal's relaxation moved far from the starting structure.", "Its opposed Mn moments are equal, as in an antiferromagnet, and it counts as ferrimagnetic only because no symmetry relates their sites."]}, "run_times": {"this_property": ["Our DFT code, r²SCAN single point with density of states (6 atoms, 1,089 k-points, 7,056-point k-mesh for the density of states, spin-polarised): 74 s on 16 vCPUs (Intel Xeon)."]}}